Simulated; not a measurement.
{"formula": "Sr2Mn3O8", "space_group": "C2/m", "property": "altermagnetism and spin splitting", "method": {"name": "r²SCAN+U (U = 1.7 eV on Mn)", "program": "dft", "known_error": "Its classing of a given order agreed with a second analysis for all 137 antiferromagnets in our tests, so it is as sure as the calculated order and structure."}, "notes": ["The remaining notes are on the crystal's structure and ground state.", "In our tests on oxides, the gap in r²SCAN with a U missed measured ones by 0.5 eV on average, and was about as often too wide as too narrow.", "r²SCAN+U can choose the wrong magnetic order, or give one to a crystal that really has none."], "structure": {"cell": {"a": 11.607, "b": 5.912, "c": 5.023, "beta": 109.32}, "sites": [["Sr", "4i", 0.2769, 0, 0.8282], ["Mn", "2a", 0, 0, 0], ["Mn", "4h", 0, 0.2578, 0.5], ["O", "4i", 0.0915, 0, 0.3971], ["O", "4i", 0.4006, 0, 0.5274], ["O", "8j", 0.0928, 0.2198, 0.8845]], "relaxed_in": "r²SCAN+U (U = 1.7 eV on Mn)", "starting_structure": "a calculated one from the Alexandria database"}, "values": {"is_altermagnet": false, "largest_spin_moment_within_a_sphere_μB": 2.63}, "ground_state": {"method": "r²SCAN+U", "program": "dft", "energy_above_hull_meV_per_atom": 17, "magnetic_order": "antiferromagnetic"}, "notes_on_the_results": {"notes": ["In the calculated order, spins are opposed in all of the Mn2–Mn2 pairs at 2.86 Å and in all of the Mn1–Mn2 pairs at 2.94 Å. An element's sites are numbered as they come in the structure. The real crystal's pattern can be another.", "It isn't an altermagnet, since a translation takes one spin's atoms to the other's, which makes the two spins' bands the same at every k-point. None of the orders that were searched is one."]}}